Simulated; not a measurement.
{"formula": "Li2AgNpO6", "space_group": "C2/m", "property": "Mössbauer parameters", "of": {"nucleus": "237Np"}, "method": {"name": "r²SCAN", "program": "dft", "known_error": "In our tests its isomer shifts missed 6 measured ones by 6 mm/s on average, of a range of 92."}, "notes": ["The parameters are for atoms at rest. They are calculated with harder PAW data than usual. Velocities are for the γ ray of 59.54 keV. The coupling is eQVzz, for the ground level's tabulated quadrupole moment Q of +3886 mb (Stone, IAEA, INDC(NDS)-0833, 2021).", "The isomer shift is against NpAl₂, from the density at the nucleus by a straight line that is fitted to the measured shifts of 6 sites. So few sites, of which only one is in a metal, make the known error itself unsure. The one of Np(VI) was missed by 16 mm/s when it was left out of the fit. We haven't compared this nucleus's calculated couplings with measured ones.", "Spin–orbit coupling is left out, which can move the gradients at and beside Np. In our tests it moved some heavy elements' by next to nothing, and Bi's in Bi₂Se₃ by over half.", "The remaining notes are on the crystal's structure and ground state.", "Where empty 5f levels set the gap, that in r²SCAN can be far narrower than a hybrid functional's, and we haven't tested it against measurement."], "caution": "Some of these results are doubtful; see the notes after them.", "values": {"sites": {"Np": {"isomer_shift_mm_per_s": -81, "quadrupole_coupling_mm_per_s": null}}}, "structure": {"cell": {"a": 9.939, "b": 5.503, "c": 4.961, "beta": 113.62}, "sites": [["Li", "4i", 0.2574, 0, 0.8629], ["Ag", "2a", 0, 0, 0], ["Np", "2d", 0, 0.5, 0.5], ["O", "4i", 0.3264, 0, 0.5428], ["O", "8j", 0.0969, 0.2418, 0.8401]], "relaxed_in": "r²SCAN", "starting_structure": "a calculated one from the Alexandria database"}, "ground_state": {"method": "r²SCAN", "program": "dft", "energy_above_hull_meV_per_atom": 72, "magnetic_order": "none"}, "notes_on_the_results": {"notes": ["At Np the calculation gives a quadrupole coupling eQVzz of +246.50 mm/s, from Vzz = +126 along a (towards a neighbouring O) and η = 0.25, with Vzz in 10²¹ V/m².", "No quadrupole coupling is given as a value, since the f shell may be partly filled, and this calculation can't be relied on for which of its orbitals are filled."]}, "run_times": {"this_property": ["r²SCAN single point with electric field gradients (10 atoms, 320 k-points, 800 eV cutoff): 82 s on 4 vCPUs (Intel Xeon)."]}}